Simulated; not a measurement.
{"formula": "Zr4CoNiBi2", "space_group": "Pm", "property": "electric field gradients and quadrupole couplings", "method": {"name": "r²SCAN", "program": "our DFT code", "known_error": "In our tests on 74 crystals, none a known magnet or with a U, 83 quadrupole couplings lay typically 10% from the measured ones, but small ones can be far off, and in four salts with nearly degenerate d orbitals Fe's Mössbauer splittings were mostly 1.6 to 3 times too large."}, "notes": ["The gradients are for atoms at rest. Vzz is the tensor's principal value of largest size. A coupling is the size of eQVzz/h, for the isotope's tabulated quadrupole moment Q (Stone, IAEA, INDC(NDS)-0833, 2021, and for Bi arXiv:2503.19488). A site's number counts its element's sites in the structure's order. The gradients are calculated with harder PAW data than usual, which can change the gradients at elements other than Bi by about a tenth.", "Spin–orbit coupling is left out, which can move the gradients at and beside Bi. In our tests it moved some heavy elements' by next to nothing, and Bi's in Bi₂Se₃ by over half.", "The gradient at Ni is less sure than the known error says. In our repeats of gradients over 0.3 × 10²¹ V/m² that passed our other checks, our DFT code's and VASP's sizes differed by over a quarter at 17 of 48 sites of Ni and 12 of 44 of Ir, against 4% of all others.", "The gradients are those of the magnetic state, whose order, uneven filling of the orbitals or slight distortion can give a site a gradient or an asymmetry that the structure's symmetry forbids. Where it makes a site's atoms differ, the largest is given. An NQR line leaves out the hyperfine field of that order, which would split it.", "The remaining notes are on the crystal's structure and ground state.", "r²SCAN puts the magnetic metals Cr, Fe and Co too low in energy beside many of their compounds, so one that has been made can seem unstable, most of all where that element is among its competing phases.", "r²SCAN can give a metal moments that are too large, or that the real one lacks, and can choose the wrong order."], "caution": "Some of these results are doubtful; see the notes after them.", "structure": {"cell": {"a": 5.795, "b": 3.827, "c": 7.89, "beta": 107.28}, "sites": [["Zr", "1a", 0, 0, 0], ["Zr", "1a", 0.3977, 0, 0.4569], ["Zr", "1b", 0.076, 0.5, 0.6509], ["Zr", "1b", 0.4723, 0.5, 0.1017], ["Co", "1a", 0.3394, 0, 0.8509], ["Ni", "1b", 0.1262, 0.5, 0.259], ["Bi", "1a", 0.8466, 0, 0.3424], ["Bi", "1b", 0.6257, 0.5, 0.7626]], "relaxed_in": "r²SCAN", "starting_structure": "a calculated one from the Open Quantum Materials Database"}, "values": {"sites": {"Zr1": {"Vzz_1e21_V_per_m2": -4.14, "asymmetry": 0.58, "isotope": "91Zr", "quadrupole_coupling_size_MHz": 17.6, "highest_NQR_line_MHz": 4.99}, "Zr2": {"Vzz_1e21_V_per_m2": 4.67, "asymmetry": 0.32, "isotope": "91Zr", "quadrupole_coupling_size_MHz": 19.9, "highest_NQR_line_MHz": 5.85}, "Zr3": {"Vzz_1e21_V_per_m2": 5.38, "asymmetry": 0.12, "isotope": "91Zr", "quadrupole_coupling_size_MHz": 22.9, "highest_NQR_line_MHz": 6.85}, "Zr4": {"Vzz_1e21_V_per_m2": 2.58, "asymmetry": 0.9, "isotope": "91Zr", "quadrupole_coupling_size_MHz": 11.0, "highest_NQR_line_MHz": 2.95}, "Co": {"Vzz_1e21_V_per_m2": -4.84, "asymmetry": 0.06, "isotope": "59Co", "quadrupole_coupling_size_MHz": 49.2, "highest_NQR_line_MHz": 10.5}, "Ni": {"Vzz_1e21_V_per_m2": -4.41, "asymmetry": 0.1, "isotope": "61Ni", "quadrupole_coupling_size_MHz": 17.3, "highest_NQR_line_MHz": 8.65}, "Bi1": {"Vzz_1e21_V_per_m2": 10.5, "asymmetry": 0.72, "Vzz_axis": "along b", "isotope": "209Bi", "quadrupole_coupling_size_MHz": 107, "highest_NQR_line_MHz": 17.0}, "Bi2": {"Vzz_1e21_V_per_m2": 7.38, "asymmetry": 0.94, "Vzz_axis": "along b", "isotope": "209Bi", "quadrupole_coupling_size_MHz": 75.3, "highest_NQR_line_MHz": 11.6}}}, "ground_state": {"method": "r²SCAN", "program": "our DFT code", "energy_above_hull_meV_per_atom": 85, "magnetic_order": "antiferromagnetic"}, "notes_on_the_results": {"notes": ["By Löwdin's projections, Bi1's p orbital along the axis of Vzz holds 1.26 electrons, and the two across it 1.29 each on average; Bi2's p orbital along the axis of Vzz holds 1.27 electrons, and the two across it 1.29 each on average. These counts move charge from anions to cations, so they compare only between sites with like neighbours, and to about 0.03 electron. In our tests an imbalance of under 0.2 electron followed the gradient poorly.", "At Zr1, Zr2, Zr3, Zr4, Co and Ni, a coarser mesh of k-points may change the gradient by up to a quarter, or by 0.04 × 10²¹ V/m² where it is small.", "Where the asymmetry is near 1, Vzz's sign and axis say little."]}, "run_times": {"this_property": ["Our DFT code, r²SCAN single point with electric field gradients, 2 runs (16 atoms, spin-polarised, 800 eV cutoff): 4.6 min (294 k-points) and 12 min (567 k-points) on 16 vCPUs (AMD EPYC).", "Our DFT code, r²SCAN single point (16 atoms, 294 k-points, spin-polarised): 2.7 min on 16 vCPUs (AMD EPYC).", "Together these used 5.1 vCPU-hours."]}}